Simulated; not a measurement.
{"formula": "MgIn2(BO3)2", "space_group": "P-1", "property": "lattice thermal conductivity", "of": {"temperature_K": 600}, "method": {"name": "the phonons' Boltzmann equation with three-phonon, four-phonon and isotope scattering, and wave-like tunnelling between branches, on forces from r²SCAN", "program": "The DFT code, phono3py 4.13 and FourPhonon 1.3, with our own scripts for the force constants", "known_error": "In our test of r²SCAN near 300 K on 7 crystals with such strongly damped phonons, it was typically a factor of 1.4 from the measured value, and mostly too low."}, "notes": ["The crystal is taken as perfectly ordered, and any mixing of its elements on one kind of site, as in a solid solution, would usually lower the conductivity, and greatly if their masses differ widely.", "The conductivity is a mean over directions, for the perfect lattice as it is at 0 K, whether or not that survives to this temperature.", "The force constants were fitted to the forces in 142 randomly displaced supercells, with Born charges found by perturbation theory with r²SCAN.", "The strongest bonds set the cubic forces' share, which says little of a loosely held atom.", "The carriers' medians are weighted by the heat that each mode carries, and that of the free path needn't be the product of the other two. These medians follow whichever modes still carry the heat, so more scattering can raise them.", "The carriers' speed along a direction is only its part that way, and the figures that name no direction are of the mean.", "Branches are counted from the lowest at each wavevector.", "The phonons' mesh has 891 wavevectors, and a listed mode's share of the heat is that of all its equivalent wavevectors together. The modes nearest Γ also stand for the longer waves that the mesh misses, so their shares, and those of the lowest frequencies, depend on the mesh. The four-phonon rates are sampled at random, so the lifetime and share of a mode that is scattered mostly that way can be far off.", "Tunnelling between branches is in the conductivity, and is left out of the shares of the heat and of the medians.", "An element's sites are numbered in the order in which the structure lists them.", "Wavevectors q are in the reciprocal axes of the conventional cell.", "The remaining notes are on the crystal's structure and ground state.", "The gap in r²SCAN is typically 20 to 30% too narrow, by our tests."], "caution": "Some of these results are doubtful; see the notes after them.", "structure": {"cell": {"a": 5.047, "b": 5.239, "c": 6.018, "alpha": 65.94, "beta": 75.77, "gamma": 65.25}, "sites": [["Mg", "1a", 0, 0, 0], ["In", "2i", 0.2614, 0.6489, 0.6077], ["B", "2i", 0.2914, 0.2612, 0.216], ["O", "2i", 0.0895, 0.5386, 0.2183], ["O", "2i", 0.1544, 0.0554, 0.2628], ["O", "2i", 0.4127, 0.8261, 0.807]], "relaxed_in": "r²SCAN", "starting_structure": "a calculated one from the Alexandria database"}, "values": {"conductivity_W_per_m_K": 2.1, "conductivity_by_axis_W_per_m_K": {"a": 3.0, "b": 1.9, "c": 1.4}, "principal_conductivities_W_per_m_K": [1.4, 1.9, 3.1], "isotopically_pure_conductivity_W_per_m_K": 2.1, "conductivity_in_100_nm_grains_W_per_m_K": 1.9, "conductivity_by_axis_within_one_100_nm_grain_W_per_m_K": {"a": 2.6, "b": 1.7, "c": 1.2}, "frequency_below_which_heat_is_carried_in_100_nm_grains_cm-1": {"50%": 70, "90%": 259}, "percent_of_heat_by_the_lowest_three_branches_in_100_nm_grains": 61, "lattice_thermal_diffusivity_mm2_per_s": 0.7, "isochoric_heat_capacity_MJ_per_m3_K": 3.01, "heat_carriers": {"median_free_path_nm": 7.5, "median_speed_km_per_s": 2.4, "median_lifetime_ps": 2.9, "percent_of_heat_capacity_that_carries_half_the_heat": 1.2}, "heat_carriers_along_the_best_direction": {"median_speed_km_per_s": 2.0, "median_lifetime_ps": 2.5, "percent_of_heat_capacity_that_carries_half_the_heat": 0.87}, "heat_carriers_along_the_worst_direction": {"median_speed_km_per_s": 1.5, "median_lifetime_ps": 3.6, "percent_of_heat_capacity_that_carries_half_the_heat": 0.55}, "frequency_below_which_heat_is_carried_cm-1": {"50%": 62, "90%": 232}, "percent_of_heat_by_frequency_cm-1": {"0 to 50": 37, "50 to 100": 35, "100 to 150": 9, "150 to 200": 5, "200 to 250": 4, "250 to 300": 2, "300 to 350": 2, "over 350": 5}, "percent_of_heat_by_branch": {"1": 24, "2": 24, "3": 18, "4": 10, "5": 5, "6": 3, "7 to 33": 16}, "modes_that_carry_the_most_heat": [{"branch": 3, "at": "q = (1/11, 1/9, 0)", "equivalent_wavevectors": 2, "frequency_cm-1": 53, "speed_km_per_s": 6.2, "lifetime_ps": 7.7, "percent_of_heat": 2.3}, {"branch": 3, "at": "q = (0, 0, 1/9)", "equivalent_wavevectors": 2, "frequency_cm-1": 30, "speed_km_per_s": 4.3, "lifetime_ps": 14, "percent_of_heat": 1.9}, {"branch": 3, "at": "q = (1/11, 1/9, 1/9)", "equivalent_wavevectors": 2, "frequency_cm-1": 48, "speed_km_per_s": 6.0, "lifetime_ps": 5.7, "percent_of_heat": 1.6}, {"branch": 1, "at": "q = (1/11, 0, 0)", "equivalent_wavevectors": 2, "frequency_cm-1": 15, "speed_km_per_s": 2.6, "lifetime_ps": 31, "percent_of_heat": 1.5}, {"branch": 3, "at": "q = (1/11, 0, 1/9)", "equivalent_wavevectors": 2, "frequency_cm-1": 49, "speed_km_per_s": 5.7, "lifetime_ps": 6.7, "percent_of_heat": 1.4}, {"branch": 2, "at": "q = (1/11, 0, 0)", "equivalent_wavevectors": 2, "frequency_cm-1": 22, "speed_km_per_s": 3.4, "lifetime_ps": 16, "percent_of_heat": 1.4}, {"branch": 2, "at": "q = (1/11, 1/9, 1/9)", "equivalent_wavevectors": 2, "frequency_cm-1": 28, "speed_km_per_s": 3.5, "lifetime_ps": 14, "percent_of_heat": 1.4}, {"branch": 1, "at": "q = (1/11, 1/9, 0)", "equivalent_wavevectors": 2, "frequency_cm-1": 20, "speed_km_per_s": 2.4, "lifetime_ps": 28, "percent_of_heat": 1.2}], "heat_capacity_weighted_anharmonic_linewidth_percent_of_frequency": 5.5, "cubic_forces_at_classical_thermal_displacements_percent_of_harmonic": 20, "four_phonon_percent_of_heat_carrying_phonons_scattering": 16, "tunnelling_percent_of_conductivity": 20}, "ground_state": {"method": "r²SCAN", "program": "dft", "energy_above_hull_meV_per_atom": 104, "magnetic_order": "none"}, "notes_on_the_results": {"notes": ["The direction of the lowest principal value lies 13° from c.", "The conductivity would be 17% higher without four-phonon scattering, and 1% lower in the relaxation-time approximation.", "Our own correction for the longest sound waves, which phono3py's mesh samples poorly, gives 10% of the conductivity.", "The grains' walls are taken to scatter every phonon. The conductivity in grains includes 0.42 W/(m K) of tunnelling, which was calculated again with the walls' scattering added to the modes' widths. The values by axis within one grain include tunnelling.", "Tunnelling isn't calculated again for the mean values without four-phonon scattering and with one isotope of each element, but is held at 0.42 W/(m K).", "By the fitted force constants, the lowest optical mode at Γ is 66 cm⁻¹, with 82% of its kinetic energy on In and 15% on O; and the lowest mode of the waves that double the cell, at q = (0, 0, 1/2), is 42 cm⁻¹, with 67% of its kinetic energy on In and 23% on O (11% on O1). A mode can be low because its atoms are heavy, so these shares needn't show which atom is held most loosely.", "At 600 K its phonons are strongly damped. Heat then also shifts their frequencies, which is left out, and can change the value by a third or more.", "A separate calculation of its harmonic spectrum, by frozen waves, found no imaginary mode at its own wavevectors."]}, "run_times": {"this_property": ["Drawing of randomly displaced supercells: 2 s on 4 vCPUs (AMD EPYC).", "r²SCAN single point, 130 runs: from 11 s (33 atoms, 6 k-points) to 39 s (55 atoms, 6 k-points) on 4 vCPUs (Intel Xeon), summing to 52 min.", "r²SCAN single point, 16 runs (55 atoms): from 8 s to 30 s (both of those: 2×2×2 k-mesh) on 16 vCPUs, summing to 3.9 min.", "r²SCAN DFPT permittivity and Born charges with their ground state (11 atoms, 80 k-points, further k-points of its own for the field's response): 16 s on 16 vCPUs (Intel Xeon).", "phono3py and FourPhonon, phonon Boltzmann transport with three-phonon scattering and randomly sampled four-phonon processes, after a fit of force constants to given forces (11 atoms, 891 three-phonon q-points): 7.3 min on 16 vCPUs (Intel Xeon).", "Together these used 6.5 vCPU-hours."]}}